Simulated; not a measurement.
{"material": "amorphous SiO₂/largely crystalline HfO₂ with an oxide layer of 75% Ge and 25% Be", "family": "dipole layers between amorphous silica and largely crystalline hafnia", "design": {"dopant": "Ge", "codopant": "Be", "share": 25}, "added_cations_1e14_per_cm2": {"Be": 1.81, "Ge": 5.44}, "method": "Learned potentials made this structure. NEP89 quenched the two films, and PET-MAD relaxed them, and then, with every mass set to 25 u, melted the middle of the stack at 5000 K, held it at 3200 K for 4.5 ps, cooled it to 1400 K in 9 ps and then to 100 K, and relaxed it. r²SCAN at 500 eV (PAW, Γ point, dipole correction) then relaxed it for up to 12 steps, towards 0.12 eV/Å. Atoms tagged 0 stayed where the potentials put them, and those tagged 2 moved as one body. The undoped stacks' and crystalline oxides' values were calculated beforehand in the DFT code, with the same PAW files. A threshold shift is the vacuum step of a blank, which is the same stack with a layer of HfO₂, less this stack's.", "check_against_measurements": "This method missed its check: for six elements, differences between mean shifts were 0.32 V off, where 0.25 was allowed and predicting no change gives 0.44. That supports a large change's direction, and not its size. The other quantities are unchecked. No measured shift was compared for Be. No measured shift was compared for Ge.", "limits": "There is no silicon channel, gate metal or fixed charge, and the layer was put at the interface by hand. The potentials have no explicit long-range electrostatics. PET-MAD's energies favour large dipoles more than r²SCAN's do, so it probably exaggerates differences between layers. The slab's free faces can set its gap. The melt's height is fixed by an assumed volume for each oxide, which the added thickness mostly repeats.", "note": "This is one small glass. Its step scatters from glass to glass by 0.6 to 1.2 V, depending on the layer, so only the mean of many is a prediction. A state's shares are as the DFT code divides it among the atoms, and another division would give other shares.", "zero_of_the_shifts": "The blank only adds HfO₂ to HfO₂, which should shift nothing, yet its vacuum step lies 0.26 ± 0.05 V from that of the stack with no layer, for an unknown cause. So the zero of these shifts is unsure by about that much, and those from the blank were mostly more negative than the measured ones. This layer's mean shift is negative from the blank and positive from the stack with no layer, so the calculation doesn't show which way it moves a threshold.", "threshold_shift_of_all_cells_V": {"mean": -0.013, "standard_error": 0.083, "cells": 125, "mean_from_the_stack_with_no_layer": 0.26}, "r2SCAN": {"vacuum_step_hafnia_less_silica_eV": -1.528, "slab_gap_eV": 4.117, "highest_filled_state_shares": {"Si": 0.0, "O": 0.95, "Hf": 0.05, "Ge": 0.0, "Be": 0.0}, "lowest_empty_state_shares": {"Si": 0.02, "O": 0.6, "Hf": 0.14, "Ge": 0.24, "Be": 0.01}, "threshold_shift_V": -0.256, "largest_force_left_eV_per_angstrom": 0.115, "dopants": {"Be": {"effective_coordination_number": 2.96, "oxygen_bond_angstrom": 1.534, "share_of_its_oxygens_on_Si": 0.17, "share_of_its_oxygens_on_Hf": 1.0}, "Ge": {"effective_coordination_number": 4.23, "oxygen_bond_angstrom": 1.776, "share_of_its_oxygens_on_Si": 0.23, "share_of_its_oxygens_on_Hf": 0.68}}, "Si_O_Si_bridges": 43, "oxygens_on_one_Si": 10, "O_O_bonds": 0}, "structure_from_the_learned_potentials": {"cell_angstrom": [10.5, 10.5, 29.0], "elements": "Si Si Si O O Si O Si O O O O O Si O Si O Si O O O Si O O Si O O O O O Si Si Si O Si Si O Si O O O O Si O Si O O O O O Si Si O O O Si Si O O O Si O O Si O O O O O O O O O O Hf O Hf Hf Hf O O Hf O O O O O O Hf Hf O Hf Hf O O Hf Hf O O Hf Hf Hf O O O Hf O Hf O Hf Hf O O O O O Hf O O Hf O O O O O O O O O O Hf O O O O O Hf O O Hf O O O Hf Ge O O O Ge O O Ge O O Ge Be Be O O O O O O O Ge Ge", "tags": "0111111110000101010111011111001000110011111001111100000000010000100101112111222211211221122121221212212121112212111211221111212112112221212222211111111111111111111111", "positions_angstrom": [[6.223, 4.49, 6.669], [5.98, 4.114, 9.776], [8.522, 2.545, 10.725], [2.573, 2.787, 12.3], [6.368, 8.023, 11.086], [1.474, 5.75, 10.731], [1.11, 4.932, 9.372], [9.4, 6.921, 11.502], [0.079, 5.811, 11.592], [4.187, 0.811, 6.018], [7.568, 8.087, 6.12], [6.368, 3.982, 8.197], [7.666, 4.291, 5.921], [6.136, 3.171, 13.52], [9.73, 7.758, 7.601], [4.777, 6.523, 14.376], [4.166, 2.169, 8.213], [6.833, 0.085, 12.575], [9.373, 4.705, 7.856], [8.99, 1.973, 12.153], [3.896, 8.959, 11.434], [3.211, 10.414, 11.578], [4.89, 8.663, 6.474], [0.802, 1.966, 14.575], [5.186, 8.321, 12.111], [6.023, 5.7, 10.052], [4.765, 6.948, 12.826], [6.874, 0.109, 10.955], [3.679, 10.112, 8.312], [10.27, 10.38, 7.329], [7.495, 0.176, 9.447], [9.988, 9.17, 8.343], [6.169, 7.696, 6.929], [6.127, 0.39, 8.494], [6.852, 7.064, 9.902], [3.675, 3.84, 11.702], [9.416, 6.224, 5.572], [9.2, 7.764, 6.067], [9.676, 3.54, 10.227], [2.747, 5.145, 11.515], [5.932, 3.15, 15.116], [8.42, 6.739, 10.204], [1.105, 8.679, 10.536], [8.571, 9.499, 9.02], [10.389, 3.931, 8.868], [6.348, 6.305, 14.748], [8.43, 1.486, 9.484], [7.059, 3.291, 10.679], [1.931, 7.294, 10.521], [8.208, 10.124, 13.204], [9.216, 4.729, 6.225], [3.746, 9.859, 6.692], [6.428, 7.874, 8.553], [5.076, 3.48, 6.064], [2.205, 9.547, 6.152], [0.645, 10.102, 5.996], [0.906, 2.618, 6.326], [0.977, 9.071, 8.963], [0.717, 1.18, 5.524], [4.501, 3.65, 10.302], [3.995, 2.358, 6.592], [5.842, 6.102, 6.631], [2.51, 2.918, 6.2], [4.596, 0.791, 8.975], [4.087, 0.855, 10.539], [0.59, 2.769, 7.946], [10.373, 3.712, 5.65], [1.679, 10.045, 11.192], [10.183, 8.895, 5.301], [3.671, 5.392, 14.716], [5.746, 9.48, 13.107], [4.874, 3.858, 12.8], [9.9, 4.678, 21.877], [5.19, 2.079, 17.607], [6.907, 4.969, 18.888], [4.779, 6.555, 19.969], [1.151, 0.543, 22.17], [6.4, 8.452, 23.267], [2.896, 3.205, 23.269], [6.4, 9.925, 21.878], [5.441, 4.964, 17.446], [9.914, 1.896, 19.405], [6.4, 1.953, 21.684], [7.603, 6.604, 17.601], [5.459, 8.686, 17.219], [4.648, 1.908, 23.642], [1.15, 1.913, 23.642], [0.345, 3.462, 18.541], [6.494, 1.776, 19.502], [9.9, 3.207, 23.27], [2.901, 9.928, 21.884], [9.904, 7.253, 19.58], [6.397, 3.204, 23.269], [8.22, 6.0, 20.07], [1.15, 7.161, 23.643], [9.903, 8.456, 23.271], [4.477, 10.453, 17.96], [2.9, 1.956, 21.684], [3.194, 9.083, 18.71], [4.65, 0.542, 22.169], [4.648, 5.79, 22.163], [6.356, 1.406, 15.904], [6.403, 7.202, 21.68], [1.09, 8.36, 19.754], [8.146, 1.909, 23.641], [9.47, 0.999, 13.884], [6.725, 8.564, 19.552], [1.174, 9.927, 18.351], [8.151, 7.159, 23.636], [1.149, 5.795, 22.167], [7.404, 8.861, 17.856], [1.146, 4.356, 23.696], [4.896, 0.577, 19.853], [10.252, 6.141, 17.805], [2.604, 0.767, 17.537], [4.648, 4.35, 23.69], [1.563, 2.357, 16.678], [1.189, 5.82, 19.895], [9.906, 1.958, 21.686], [2.901, 8.454, 23.269], [0.857, 7.058, 14.69], [8.876, 5.262, 15.291], [0.035, 1.067, 17.588], [8.231, 0.892, 20.037], [8.148, 4.351, 23.692], [2.776, 3.544, 18.181], [9.902, 9.928, 21.883], [9.028, 8.082, 15.924], [4.063, 7.74, 15.252], [6.399, 4.675, 21.877], [2.875, 7.327, 19.563], [0.134, 9.906, 14.275], [4.651, 7.157, 23.636], [2.899, 7.205, 21.682], [9.911, 7.207, 21.683], [7.9, 3.268, 18.806], [8.149, 5.79, 22.165], [0.864, 0.664, 19.998], [2.897, 4.678, 21.881], [8.15, 0.54, 22.17], [4.652, 9.598, 23.694], [8.149, 9.6, 23.695], [1.152, 9.604, 23.699], [2.325, 6.341, 15.783], [9.001, 6.422, 16.562], [10.166, 8.355, 11.27], [3.155, 0.419, 13.132], [7.442, 4.115, 13.211], [7.777, 5.643, 13.956], [1.376, 4.568, 16.379], [3.12, 2.364, 15.362], [1.293, 4.922, 18.223], [5.412, 3.636, 19.634], [1.232, 8.721, 16.687], [4.495, 3.663, 18.072], [5.94, 7.546, 20.269], [4.868, 8.948, 15.823], [8.253, 1.34, 15.371], [4.931, 0.013, 15.761], [6.828, 0.368, 17.777], [8.498, 6.795, 12.864], [2.562, 6.283, 17.843], [6.317, 1.551, 13.19], [9.38, 8.856, 18.563], [2.46, 1.896, 13.824], [0.174, 8.564, 15.297]]}, "structure_after_r2SCAN": {"cell_angstrom": [10.5, 10.5, 29.0], "elements": "Si Si Si O O Si O Si O O O O O Si O Si O Si O O O Si O O Si O O O O O Si Si Si O Si Si O Si O O O O Si O Si O O O O O Si Si O O O Si Si O O O Si O O Si O O O O O O O O O O Hf O Hf Hf Hf O O Hf O O O O O O Hf Hf O Hf Hf O O Hf Hf O O Hf Hf Hf O O O Hf O Hf O Hf Hf O O O O O Hf O O Hf O O O O O O O O O O Hf O O O O O Hf O O Hf O O O Hf Ge O O O Ge O O Ge O O Ge Be Be O O O O O O O Ge Ge", "tags": "0111111110000101010111011111001000110011111001111100000000010000100101112111222211211221122121221212212121112212111211221111212112112221212222211111111111111111111111", "positions_angstrom": [[6.223, 4.49, 6.669], [6.056, 4.146, 9.773], [8.554, 2.531, 10.662], [2.742, 2.754, 12.198], [6.582, 8.12, 11.032], [1.549, 5.741, 10.693], [1.144, 4.907, 9.357], [9.516, 6.95, 11.465], [0.176, 5.826, 11.576], [4.187, 0.811, 6.018], [7.568, 8.087, 6.12], [6.368, 3.982, 8.197], [7.666, 4.291, 5.921], [6.315, 3.296, 13.45], [9.73, 7.758, 7.601], [5.137, 6.621, 14.375], [4.166, 2.169, 8.213], [7.004, 0.166, 12.605], [9.373, 4.705, 7.856], [9.098, 1.941, 12.057], [4.066, 8.904, 11.428], [3.358, 10.347, 11.563], [4.89, 8.663, 6.474], [1.107, 2.013, 14.514], [5.413, 8.357, 12.084], [6.179, 5.719, 10.094], [5.121, 6.956, 12.801], [7.028, 0.202, 10.985], [3.679, 10.112, 8.312], [10.27, 10.38, 7.329], [7.52, 0.206, 9.42], [9.988, 9.17, 8.343], [6.169, 7.696, 6.929], [6.127, 0.39, 8.494], [6.982, 7.092, 9.875], [3.787, 3.879, 11.657], [9.416, 6.224, 5.572], [9.2, 7.764, 6.067], [9.67, 3.587, 10.227], [2.816, 5.156, 11.506], [6.238, 3.338, 15.052], [8.557, 6.763, 10.152], [1.194, 8.669, 10.509], [8.571, 9.499, 9.02], [10.389, 3.931, 8.868], [6.688, 6.39, 14.778], [8.465, 1.516, 9.384], [7.078, 3.244, 10.668], [2.007, 7.28, 10.443], [8.333, 10.234, 13.357], [9.216, 4.729, 6.225], [3.746, 9.859, 6.692], [6.428, 7.874, 8.553], [5.076, 3.48, 6.064], [2.205, 9.547, 6.152], [0.645, 10.102, 5.996], [0.906, 2.618, 6.326], [0.977, 9.071, 8.963], [0.717, 1.18, 5.524], [4.562, 3.712, 10.243], [3.995, 2.358, 6.592], [5.842, 6.102, 6.631], [2.51, 2.918, 6.2], [4.596, 0.791, 8.975], [4.188, 0.835, 10.548], [0.59, 2.769, 7.946], [10.373, 3.712, 5.65], [1.833, 10.0, 11.166], [10.183, 8.895, 5.301], [4.022, 5.508, 14.699], [5.917, 9.538, 13.078], [5.008, 3.891, 12.736], [10.562, 4.806, 21.698], [5.705, 2.221, 17.472], [7.371, 5.15, 18.838], [5.465, 6.661, 19.785], [1.813, 0.671, 21.991], [7.062, 8.58, 23.088], [3.558, 3.333, 23.09], [7.062, 10.053, 21.699], [5.967, 5.102, 17.343], [10.529, 1.966, 19.278], [7.061, 2.081, 21.505], [8.12, 6.703, 17.52], [6.093, 8.795, 16.992], [5.31, 2.036, 23.463], [1.812, 2.041, 23.463], [0.872, 3.566, 18.446], [7.085, 1.928, 19.326], [10.561, 3.335, 23.09], [3.563, 10.056, 21.704], [10.499, 7.374, 19.401], [7.058, 3.332, 23.09], [8.852, 6.131, 19.915], [1.812, 7.289, 23.464], [10.565, 8.584, 23.092], [5.043, 10.58, 17.822], [3.562, 2.084, 21.505], [3.802, 9.143, 18.488], [5.311, 0.67, 21.99], [5.309, 5.918, 21.983], [6.779, 1.572, 15.734], [7.065, 7.33, 21.501], [1.727, 8.438, 19.558], [8.807, 2.037, 23.461], [9.765, 1.09, 13.775], [7.334, 8.719, 19.358], [1.758, 10.001, 18.172], [8.812, 7.287, 23.457], [1.811, 5.923, 21.987], [7.99, 9.013, 17.646], [1.808, 4.484, 23.517], [5.506, 0.69, 19.712], [10.808, 6.266, 17.616], [3.155, 0.878, 17.412], [5.31, 4.478, 23.511], [2.046, 2.453, 16.569], [1.796, 5.914, 19.736], [10.568, 2.086, 21.506], [3.562, 8.582, 23.09], [1.184, 7.117, 14.512], [9.232, 5.306, 15.182], [0.587, 1.14, 17.448], [8.831, 1.021, 19.858], [8.81, 4.479, 23.512], [3.295, 3.664, 18.031], [10.564, 10.056, 21.703], [9.459, 8.159, 15.839], [4.452, 7.886, 15.184], [7.061, 4.803, 21.698], [3.504, 7.411, 19.376], [0.41, 9.972, 14.115], [5.313, 7.285, 23.457], [3.56, 7.333, 21.503], [10.572, 7.335, 21.504], [8.377, 3.466, 18.687], [8.81, 5.918, 21.986], [1.5, 0.74, 19.823], [3.558, 4.806, 21.702], [8.811, 0.668, 21.99], [5.314, 9.726, 23.515], [8.81, 9.728, 23.516], [1.814, 9.732, 23.52], [2.666, 6.505, 15.681], [9.468, 6.47, 16.442], [10.274, 8.384, 11.274], [3.332, 0.374, 13.1], [7.614, 4.231, 13.07], [8.04, 5.681, 13.927], [1.826, 4.659, 16.26], [3.5, 2.422, 15.179], [1.847, 5.003, 18.09], [5.887, 3.74, 19.536], [1.728, 8.768, 16.467], [5.021, 3.799, 17.952], [6.594, 7.699, 20.103], [5.358, 9.071, 15.671], [8.696, 1.652, 15.274], [5.379, 0.141, 15.653], [7.357, 0.522, 17.599], [8.646, 6.884, 12.834], [3.112, 6.375, 17.692], [6.495, 1.642, 13.232], [9.99, 8.985, 18.411], [2.717, 1.895, 13.728], [0.57, 8.638, 15.131]]}, "run_times": ["melt and quench of 2 cells with the learned potential PET-MAD, 64 runs (166 atoms): 2,776 to 7,722 s each on 4 vCPUs (AMD EPYC, Intel Xeon).", "r²SCAN relaxation, 128 runs (166 atoms): 108 to 814 s each on 16 vCPUs (AMD EPYC, Intel Xeon).", "HSE06 single point, 4 runs (166 atoms): 473 to 689 s each on 16 vCPUs (AMD EPYC)."]}